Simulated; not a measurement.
{"property": "capture of carriers at a defect's level", "host": "wurtzite GaN", "formula": "GaN", "space_group": "P6_3mc", "defect": "Na on a site of Ga", "symbol": "Na_Ga", "level": "(-1/-2)", "series": ["Capture at the levels of Na_Ga in wurtzite GaN", "Capture at the (-1/-2) level of Na_Ga in wurtzite GaN, alone and with a neighbouring defect", "Capture at the (-1/-2) level of defects on a site of Ga in wurtzite GaN", "Capture at the (-1/-2) level of Na on a cation's site, in several hosts"], "method": "Every value is calculated by DFT, and not measured, in our plane-wave PAW DFT code. Each is under its method's name: the screened hybrid HSE06; DD-r²SCAN, which is r²SCAN with a share of 1/ε∞ = 0.184 of unscreened exact exchange; the middle-range hybrid HISS; or plain r²SCAN, whose gap is too narrow. The cell has 156 sites, on r²SCAN's lattice, with one mean-value k-point and smooth cutoffs centred on 480 eV (HSE06 and HISS) and 510 eV (DD-r²SCAN and r²SCAN). Each charge's start came from a search of many sites, shapes and spins in r²SCAN and HSE06. HSE06 relaxed those starts. To find two states that a downhill path joins, one charge's structure is then given the other charge and relaxed. Each method relaxed both states at those spins, and followed each along the line through the minima, with closed shells kept unpolarised. Lower electronic states were searched for at both minima's structures, and not at the other points. The points take a looser SCF tolerance than the default, which moved a test's energy by under 0.2 meV. Where the carrier leaves its orbital on the defect, the difference of the two curves is extended as a straight line. Levels have Kumagai and Oba's correction (Phys. Rev. B 89, 195205), and count from that method's own band edges. The ions beyond the cell are added, as a second vibration that a point charge displaces, to the relaxation energies, Huang–Rhys factors, light, barriers and cross-sections. Cross-sections follow Alkauskas, Yan and Van de Walle (Phys. Rev. B 90, 075202), on each method's anharmonic curves. All take HSE06's electron–phonon coupling with the bands within 26 meV of the edge, uncorrected for the cell's charge, and a point charge's Sommerfeld factor at HSE06's harmonic mean mass. That analysis is by our own code. There is no spin–orbit coupling, dispersion term, vibrational entropy or narrowing of the gap by vibrations.", "lab_check": {"result": "This kind missed most of the marks that were set before it was compared with measurements. Only its levels passed. The figures are HSE06's, mostly for Si, Ge and GaN, and no gate oxide or silicon nitride was checked.", "levels": "Passed in HSE06 and DD-r²SCAN, and missed in the other two. 55 of 57 were found, and missed by 0.13 eV on average (10% of the gap), and by up to 0.67. DD-r²SCAN's missed by 0.13, HISS's by 0.18 and r²SCAN's by 0.28. Differences within a host missed by 0.14 eV, which is 90% of their mean size, though those over 0.2 eV had the right sign in 93% of pairs. The only three in oxides (Ga₂O₃ and ZnO) were all about 0.4 eV too shallow (34 to 71% of their depth). HSE06's gaps of GaN and AlN are 8% too narrow, and the other hybrids' 5 to 16% too wide. Oxides' gaps may be further off.", "relaxation_energies": "Missed. 20 were too large by 0.17 eV on average (53% of the measured mean), as an offset and not a factor, and the other hybrids' were larger still. In GaN about 0.07 eV of that comes from how the measured ones are defined. Changes within a host were good to 28%, and those over 0.1 eV had the right sign in 96% of pairs. Ten phonon energies were 37% too low, largely as they leave out the ions beyond the cell.", "light": "Missed. All 16 energies were too low, by 0.45 eV on average (17%; DD-r²SCAN's missed by 12% and HISS's by 11%) and by up to 1.3 in ZnO, though changes over 0.2 eV within a host all had the right sign. Ten widths in GaN were within 11% on average, but their order was unreliable.", "cross_sections": "Missed badly. 30 of 44 got a value. The 16 that release under three times their relaxation energy were off by a median factor of 10, and by up to 10⁵. The other 14 were off by a median factor of about 6,000, and by up to 10¹⁰ or more, nearly all too low, as were all 7 at attractive centres.", "barriers": "Missed. The cross-sections' own had a value for only 11, which missed by 0.02 eV on average, or as much as their size. Of the 16 classical barriers on the curves, 8 were under 0.1 eV, and the rest were 0.12 to 2.3 eV. So a high barrier or a small cross-section here doesn't show that the real capture is slow."}, "known_error": "A random sample, of 69 levels of 25 defects, was repeated in HSE06 in a cell about twice as large, at one k-point. In gaps over 2 eV the levels moved by 0.3% of the gap on average, the relaxation energies by 1.5% of their mean and the barriers by 5% of theirs. In narrower gaps those were 1.3%, 7% and 27%, the last mostly in a few cases. Cross-sections typically moved under twofold, but at worst by over 10⁵ (in Ge). By the later, fuller set of those repeats, about one in nine distances between the minima, and one in seven Huang–Rhys factors, moved by 10% or more. Searching 26 crossings in all coordinates changed their barriers by about 20% of their mean, and lowered 5 by over 0.1 eV. In a small cell, VASP's HSE06 repeated 172 sums of the two relaxation energies to 0.3% of their mean in the wider gaps, and to 0.5% in the narrower. In one more it ended in another electronic state, and was 55% higher. A barrier that rests on an extended curve is rough. Searching 47 defects again, with three times the random moves, found a state that was over 0.1 eV lower at 5 of their 154 stable charges (3%), all in oxides.", "definitions": "Q is the mass-weighted distance along the straight line from the higher charge's minimum (x = 0) to the lower's (x = 1). A charge's relaxation energy is its energy at the other's structure above its own minimum. Its phonon energy is from the cell's curvature along Q about that minimum, and its Huang–Rhys factor counts the phonons in its relaxation. A barrier on the curves is the least classical energy at which the two states meet, with the carrier at its band's edge. Tunnelling or a crossing off the line can make a real activation energy far lower, and a repulsive centre's field adds to it. Marcus's is (released − λ)²/4λ, for the mean relaxation energy λ, where the two are within twofold. A capture is inverted if it releases more than the final charge's relaxation energy. Light's energies are vertical ones, between the level and that band's edge. They're given where they lie in the gap and both charges keep the carrier on the defect, and don't show that it glows. A width is at half height, for a Gaussian. It takes one vibration along the line for all those in the cell, and so is narrower than they would give wherever soft and stiff ones both take part. A cross-section is for direct capture by many phonons alone, into one final structure, and is the coefficient over √(3kT/m), with the density-of-states mass. It leaves out capture through excited or hydrogen-like states, other vibrations, Auger capture and light, so a real one can be far larger. The carrier is taken to be in its band, though many oxides trap holes by themselves. A host's atom between the sites, with an empty site beside it, has sometimes just swung aside by about 1 Å, with its bonds whole. A small v is a vacancy.", "band_gap_eV": {"HSE06": 3.21, "DD-r²SCAN": 3.69, "HISS": 4.06, "r²SCAN": 2.36}, "level_above_valence_band_eV": {"HSE06": 1.25, "DD-r²SCAN": 1.54, "HISS": 1.66, "r²SCAN": 0.84}, "distance_between_the_minima_u½Å": {"HSE06": 1.64, "DD-r²SCAN": 1.69, "HISS": 1.78, "r²SCAN": 1.17}, "longest_move_of_an_atom_Å": {"HSE06": 0.1, "DD-r²SCAN": 0.11, "HISS": 0.12, "r²SCAN": 0.07}, "part_of_each_relaxation_energy_from_ions_beyond_the_cell_eV": 0.14, "states": [{"charge": -1, "net_spin_μB": 1, "structure_in_HSE06": "One Na lies on a 4-fold site of Ga, with 4 N at 2.19 to 2.26 Å.", "relaxation_energy_eV": {"HSE06": 0.5, "DD-r²SCAN": 0.56, "HISS": 0.68, "r²SCAN": 0.24}, "phonon_energy_meV": {"HSE06": 35, "DD-r²SCAN": 36, "HISS": 38, "r²SCAN": 29}, "Huang_Rhys_factor": {"HSE06": 12.0, "DD-r²SCAN": 13.0, "HISS": 16.0, "r²SCAN": 4.9}}, {"charge": -2, "net_spin_μB": 0, "structure_in_HSE06": "One Na lies on a 4-fold site of Ga, with 4 N at 2.20 to 2.22 Å.", "relaxation_energy_eV": {"HSE06": 0.62, "DD-r²SCAN": 0.66, "HISS": 0.75, "r²SCAN": 0.39}, "phonon_energy_meV": {"HSE06": 40, "DD-r²SCAN": 40, "HISS": 41, "r²SCAN": 40}, "Huang_Rhys_factor": {"HSE06": 14.0, "DD-r²SCAN": 15.0, "HISS": 16.0, "r²SCAN": 7.9}}], "electron_capture": {"reaction": "Na_Ga(-1) + e⁻ → Na_Ga(-2)", "centre": "repulsive", "energy_released_eV": {"HSE06": 1.96, "DD-r²SCAN": 2.15, "HISS": 2.4, "r²SCAN": 1.53}, "Marcus's_barrier_eV": {"HSE06": 0.88, "DD-r²SCAN": 0.98, "HISS": 1.0, "r²SCAN": 1.16}, "emitted_light_eV": {"HSE06": 1.34, "DD-r²SCAN": 1.49, "HISS": 1.66, "r²SCAN": 1.13}, "its_width_at_0_K_eV": {"HSE06": 0.42, "DD-r²SCAN": 0.43, "HISS": 0.45, "r²SCAN": 0.38}, "absorbed_light_that_frees_the_carrier_eV": {"HSE06": 2.46, "DD-r²SCAN": 2.71, "HISS": 3.09, "r²SCAN": 1.77}, "doubts_on_the_cross_section": "In HSE06 the capture releases over three times its relaxation energy, where one vibration gives far too little, and other routes usually take over. The coupling along the line is very weak, as it is where symmetry forbids it, so other vibrations, or a band just past the edge, may carry the capture. The coupling is that of one of several orbitals of nearly the same energy, so the carrier's own may differ.", "direct_multiphonon_cross_section_at_300_K_cm²": {"HSE06": "under 1e-24", "DD-r²SCAN": "under 1e-24", "HISS": "under 1e-24", "r²SCAN": 1.5e-24}, "in_HSE06": {"coupling_eV_per_u½Å": 0.0008, "coupling_taken_at": "Na_Ga(-2)", "Sommerfeld_factor_at_300_K": 0.034}}, "hole_capture": {"reaction": "Na_Ga(-2) + h⁺ → Na_Ga(-1)", "centre": "attractive", "energy_released_eV": {"HSE06": 1.25, "DD-r²SCAN": 1.54, "HISS": 1.66, "r²SCAN": 0.84}, "barrier_rests_on_an_extended_curve_in": "HSE06, DD-r²SCAN, HISS and r²SCAN", "Marcus's_barrier_eV": {"HSE06": 0.21, "DD-r²SCAN": 0.35, "HISS": 0.31, "r²SCAN": 0.21}, "emitted_light_eV": {"HSE06": 0.76, "DD-r²SCAN": 0.98, "HISS": 0.97, "r²SCAN": 0.6}, "its_width_at_0_K_eV": {"HSE06": 0.33, "DD-r²SCAN": 0.36, "HISS": 0.42, "r²SCAN": 0.28}, "absorbed_light_that_frees_the_carrier_eV": {"HSE06": 1.88, "DD-r²SCAN": 2.2, "HISS": 2.4, "r²SCAN": 1.23}, "doubts_on_the_cross_section": "An attractive centre often captures much faster through its hydrogen-like states.", "direct_multiphonon_cross_section_at_300_K_cm²": {"HSE06": 7.6e-16, "DD-r²SCAN": 3.9e-17, "HISS": 3.6e-16, "r²SCAN": 1.2e-15}, "its_range_among_the_hybrids_in_decades": 1.3, "in_HSE06": {"coupling_eV_per_u½Å": 0.065, "coupling_taken_at": "Na_Ga(-1)", "Sommerfeld_factor_at_300_K": 23.0, "coefficient_at_300_K_cm³_per_s": 7.7e-09, "cross_section_cm²": {"150 K": 7.6e-16, "450 K": 1.2e-15}, "its_activation_energy_near_300_K_eV": 0.02}}, "agreement_between_methods": {"the_level_lies": {"in the gap's lower half": "HSE06, DD-r²SCAN, HISS and r²SCAN"}, "the_lower_barrier_on_the_curves_is": {"the hole's": "HSE06, DD-r²SCAN and HISS", "neither, within 0.05 eV or both too high": "r²SCAN"}, "the_electron's_capture_is": {"inverted": "HSE06, DD-r²SCAN, HISS and r²SCAN"}, "the_hole's_capture_is": {"inverted": "HSE06, DD-r²SCAN, HISS and r²SCAN"}, "range_of_λ_among_the_hybrids_as_percent_of_its_mean": 25}, "atoms_in_HSE06": {"orbital_that_takes_the_carrier": "By Löwdin's projections at x = 0.5 and one k-point, which can make like atoms differ, it has 64% on N4 (mostly p), and 5% on the half of the atoms that is furthest from the defect.", "bonds_and_near_distances_that_change_most_Å_from_-1_to_-2": ["Ga1–N4 1.954 → 1.869", "N4–Ga3 1.939 → 1.861", "Ga2–N4 1.939 → 1.861", "N4–Na1 2.261 → 2.200", "N5–Ga1 1.928 → 1.968", "N6–Ga3 1.929 → 1.964"], "columns": "atom | place at x = 0, in Å from the defect's middle | move to x = 1, in Å | moments at x = 0 and 1, in μB | Bader charges likewise", "nearest_atoms": ["Na1 | 0.00 0.00 0.00 | 0.02 0.01 0.02 | 0.03 0.00 | 0.82 0.81", "N1 | 0.01 2.08 -0.68 | 0.01 0.02 0.00 | 0.02 0.00 | -1.72 -1.73", "N2 | 1.81 -1.03 -0.68 | 0.03 0.00 0.00 | 0.02 0.00 | -1.72 -1.73", "N3 | 0.01 0.01 2.21 | 0.01 0.01 0.03 | 0.01 0.00 | -1.72 -1.73", "N4 | -1.86 -1.07 -0.72 | 0.08 0.04 0.03 | 0.70 0.00 | -1.29 -1.73", "N5 | 0.03 0.02 -3.17 | -0.01 0.00 -0.01 | 0.01 0.00 | -1.68 -1.69", "Ga1 | -1.58 -0.91 -2.64 | -0.01 -0.01 0.10 | 0.02 0.00 | 1.68 1.68", "Ga2 | -1.57 -2.82 0.07 | -0.02 0.08 -0.04 | 0.02 0.00 | 1.68 1.68", "Ga3 | -3.23 0.06 0.07 | 0.06 -0.06 -0.04 | 0.02 0.00 | 1.68 1.68", "N6 | -3.16 1.86 -0.60 | 0.00 -0.01 0.00 | 0.00 0.00 | -1.69 -1.70", "N7 | -4.78 -0.91 -0.61 | -0.03 0.00 0.01 | 0.04 0.00 | -1.68 -1.69"]}, "curves_in_HSE06": {"columns": "x | Q in u½Å | the cell's energy in eV above its own minimum, of Na_Ga(-1) | of Na_Ga(-2). Brackets mark a point that the curve leaves out, as one charge's electrons are changing their state there or before it, and a dash one that wasn't obtained.", "points": ["-2.61 | -4.29 | 2.585 | 5.373", "-1.89 | -3.11 | 1.390 | 3.608", "-1.23 | -2.02 | 0.596 | 2.233", "-0.60 | -0.99 | 0.144 | 1.195", "0.00 | 0.00 | 0.000 | 0.481", "0.25 | 0.41 | 0.024 | 0.274", "0.50 | 0.82 | 0.095 | 0.123", "0.75 | 1.23 | 0.208 | 0.031", "1.00 | 1.64 | 0.352 | 0.000", "1.53 | 2.52 | (0.542) | 0.146", "2.07 | 3.40 | – | 0.609", "2.61 | 4.29 | – | 1.408", "3.17 | 5.21 | – | 2.607"]}, "host_crystal": {"primitive_cell_Å": ["3.1839 0.0000 0.0000", "-1.5920 2.7574 0.0000", "0.0000 0.0000 5.1846"], "supercell_matrix": [[3, -1, 1], [-2, -3, 2], [1, -2, -2]], "nearest_image_Å": 12.6, "means_over_directions_in_r²SCAN": {"optical_permittivity": 5.43, "static_permittivity": 9.95, "mean_longitudinal_optical_phonon_meV": 91}, "masses_of_one_band_and_valley_in_HSE06": {"electron": {"density_of_states": 0.2, "harmonic_mean": 0.2}, "hole": {"density_of_states": 1.4, "harmonic_mean": 0.51}}}, "run_times": ["HSE06 relaxation and search for lower electronic states in our DFT code (156 atoms): 24 s on one H100.", "HSE06 relaxation and search for lower electronic states in our DFT code, 2 runs (156 atoms): 19 to 28 s each on one H200.", "HSE06 in our DFT code: both charges' relaxations, the points of both curves, and the searches for lower electronic states (156 atoms): 167 s on one H200.", "HSE06 relaxation of the perfect supercell, and band edges in the primitive cell, in our DFT code (156 atoms): 19 s on one H200.", "HSE06 electron–phonon couplings with the band edges in our DFT code (156 atoms): 110 s on one H200.", "DD-r²SCAN in our DFT code: both charges' relaxations, the points of both curves, and the searches for lower electronic states (156 atoms): 256 s on one H200.", "DD-r²SCAN relaxation of the perfect supercell, and band edges in the primitive cell, in our DFT code (156 atoms): 17 s on one H200.", "HISS in our DFT code: both charges' relaxations, the points of both curves, and the searches for lower electronic states (156 atoms): 227 s on one H200.", "HISS relaxation of the perfect supercell, and band edges in the primitive cell, in our DFT code (156 atoms): 28 s on one H200.", "r²SCAN in our DFT code: both charges' relaxations, the points of both curves, and the searches for lower electronic states (156 atoms): 633 s on 32 vCPUs (AMD EPYC).", "r²SCAN relaxation of the perfect supercell, and band edges in the primitive cell, in our DFT code (156 atoms): 12 s on one H200."]}